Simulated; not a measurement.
{"formula": "BaMg2As2", "space_group": "P-3m1", "property": "point defect", "of": {"defect": "Cr on Mg's site"}, "method": {"name": "HSE06 supercell at one k-point, with the atoms held where r²SCAN+rVV10 left them after a search in PBEsol, and corrected for its size", "program": "VASP 6.6.1, with our DFT code for the band gap and the permittivities, and pydefect 0.10.1 for the correction", "known_error": "Twelve levels of V to Ni in five semiconductors, none an oxide or halide, lay 0.2 eV too near the valence band on average and up to 0.75."}, "notes": ["Charges from +4 to −2 were calculated, in a supercell of 50 atoms whose images lie 10.9 Å apart. There, at one mean-value k-point, away from Γ, VASP relaxed 39 defect structures with PBEsol, and then, with r²SCAN+rVV10, the best at each charge that the defect held. A relaxation stops, often at its first step in the second functional, once it is predicted to gain under 4 meV more in the first or 8 meV in the second, and that gain is counted. One that runs out of steps may have up to 50 meV left. The size correction (after Kumagai and Oba) uses a static permittivity of 13.5 to 15.6 by axis.", "VASP then ran HSE06 on five of the defect's structures and on the perfect cell, with the atoms held. Those are the states that were stable in r²SCAN or might become so, with any other spin that lay lowest in PBEsol but that neither of the two could hold, and the hybrid hasn't tested any other charge. The valence-band top is the perfect cell's highest level, moved by r²SCAN's step from its k-point to the true top, and the gap of 1.7 eV is HSE06's by our DFT code.", "Where Cr has a partly filled d or f shell, its levels are less sure, since its structures and spins come from semilocal functionals, and a hybrid too can misplace such a shell.", "Only the nearest neighbours are listed, so longer bonds may be left out.", "The remaining notes are on the crystal's structure and ground state.", "The gap in r²SCAN+rVV10 is typically 20 to 30% too narrow, by our tests."], "values": {"host_band_gap_eV": 1.67, "stable_charges": [1, 0, -1], "transition_levels": [{"charges": "+1/0", "above_valence_band_eV": 0.33, "below_conduction_band_eV": 1.34}, {"charges": "0/-1", "above_valence_band_eV": 1.08, "below_conduction_band_eV": 0.59}]}, "structure": {"cell": {"a": 4.47, "c": 7.724}, "sites": [["Ba", "1a", 0, 0, 0], ["Mg", "2d", "1/3", "2/3", 0.3772], ["As", "2d", "1/3", "2/3", 0.7265]], "relaxed_in": "r²SCAN+rVV10", "starting_structure": "a calculated one from the Materials Project"}, "ground_state": {"method": "r²SCAN+rVV10", "program": "our DFT code", "energy_above_hull_meV_per_atom": 0, "magnetic_order": "none"}, "notes_on_the_results": {"notes": ["As the Fermi level rises through the gap, the defect's charge goes from +1 to 0, then −1. (+1/0) lies 0.33 eV above the valence-band top and 1.34 eV below the conduction-band bottom. (0/−1) lies 1.08 eV above the valence-band top and 0.59 eV below the conduction-band bottom.", "Counting from the valence-band top, the study from r²SCAN+rVV10's energies, in the same gap, has (+2/+1) at 0.19 eV; (+1/0) at 0.56 eV; (0/−1) at 1.04 eV.", "At a charge of +1, with three unpaired electrons and 88% of the atoms' spin on one Cr, it has 4 As at 2.53 to 2.59 Å and 3 Mg at 3.18 Å, where Mg had 4 As at 2.70 Å and 3 Mg at 3.20 Å. At a charge of 0, with four unpaired electrons and 95% of the atoms' spin on one Cr, it has 4 As at 2.64 to 2.67 Å and 3 Mg at 3.16 to 3.20 Å, where Mg had 4 As at 2.70 Å and 3 Mg at 3.20 Å. At a charge of −1, with five unpaired electrons and 95% of the atoms' spin on one Cr, it has 4 As at 2.72 to 2.75 Å and 3 Mg at 3.14 to 3.17 Å, where Mg had 4 As at 2.70 Å and 3 Mg at 3.20 Å.", "In HSE06 some of the charge is in a band at a charge of −2, so that state is left out."]}, "run_times": {"this_property": ["Our DFT code, r²SCAN single point, 2 runs (5 atoms): 5 s (75 k-points) and 10 s (375 k-points) on 4 vCPUs (AMD EPYC).", "Our DFT code, r²SCAN single point with band energies, 4 runs (5 atoms): from 6 s (75 k-points, bands at 12 k-points) to 11 s (75 k-points, bands at 68 k-points) on 4 vCPUs (AMD EPYC), summing to 33 s.", "Our DFT code, HSE06 single point with band energies (5 atoms, 144 k-points, bands at 1 k-point): 24 s on 16 vCPUs (AMD EPYC).", "Our DFT code, r²SCAN DFPT Γ-point phonons, permittivity and Born charges with their ground state (5 atoms, 144 k-points, 320-point k-mesh for the density and further k-points of its own for the field's response): 25 s on 16 vCPUs (AMD EPYC).", "pydefect, finite-size charge corrections, 43 runs: 2 to 3 s each on 4 vCPUs, summing to 90 s.", "Its runs, timed or not, include those on the perfect crystal, and the semilocal search for the defect's structures."]}}